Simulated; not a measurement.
{"formula": "SrNi9Zn4", "space_group": "I4/mcm", "property": "relaxed structure and formation energy", "method": {"name": "r²SCAN", "program": "dft", "known_error": "On magnetic metals in our tests, it missed measured formation enthalpies by 0.08 eV per atom and volumes by 2% on average. Its competing phases and elements may have used any of our builds. Put on one zero, their energies agreed within 0.13 meV per atom in nine of ten, but about one magnetic run in fifty ended in another state."}, "notes": ["A learned potential took the relaxation's first steps, and DFT finished it. No distortion of lower symmetry was looked for, except any that an order of spins or orbitals brings, so the crystal may be unstable against one.", "The hull is built from a list of measured and predicted phases of these elements, in the same method. Most of those were relaxed by a learned potential and then loosely by DFT, which in a few left the potential's cell as it was.", "In our tests the cohesive energies of 22 transition metals missed by 0.4 eV per atom on average, and a compound carries its elements' errors in proportion.", "The states at the Fermi level are averaged over about 0.1 eV.", "A label such as Ni1 counts that element's sites, in the structure's order.", "The formation energy is relative to fcc Sr (ferromagnetic in r²SCAN, unlike the real metal; the moments lower that metal by about 8 meV per Sr atom), ferromagnetic fcc Ni and hcp Zn.", "Our list of phases has no other structure of this formula, so none was compared."], "caution": "Some of these results are doubtful; see the notes after them.", "structure": {"cell": {"a": 8.006, "c": 11.475}, "sites": [["Sr", "4a", 0, 0, 0.25], ["Ni", "4d", 0, 0.5, 0], ["Ni", "16k", 0.0634, 0.205, 0], ["Ni", "16l", 0.111, 0.611, 0.3243], ["Zn", "16l", 0.1819, 0.6819, 0.1213]], "relaxed_in": "r²SCAN", "before_relaxation": {"source": "a calculated one from the Alexandria database", "space_group": "I4/mcm", "cell": {"a": 8.108, "c": 11.634}, "sites": [["Sr", "4a", 0, 0, 0.25], ["Ni", "4d", 0, 0.5, 0], ["Ni", "16k", 0.0637, 0.2053, 0], ["Ni", "16l", 0.1111, 0.6111, 0.3244], ["Zn", "16l", 0.182, 0.682, 0.122]]}}, "values": {"formation_energy_eV_per_atom": -0.166, "energy_above_hull_meV_per_atom": 0, "cohesive_energy_eV_per_atom": 3.71, "band_gap_eV": 0.0, "states_at_fermi_level_per_eV_per_atom": 0.74, "unenhanced_sommerfeld_coefficient_mJ_per_K2_per_mol_of_atoms": 1.75, "density_g_per_cm3": 7.92, "volume_Å3_per_atom": 13.13, "magnetic_order": "ferromagnetic", "kind_of_order_is_decided_in_this_method": false, "net_moment_μB_per_formula_unit": 2.03, "dimensions_of_bonding": 3, "is_polar": false, "nearest_neighbours_Å": {"Ni–Ni": 2.38, "Ni–Zn": 2.43, "Sr–Zn": 3.28}, "neighbours": {"Sr": "8 Zn at 3.28 Å and 16 Ni (8 at 3.34 and 8 at 3.35 Å)", "Ni1": "8 Ni (4 at 2.38 and 4 at 2.42 Å) and 4 Zn at 2.49 Å [icosahedron]", "Ni2": "6 Ni at 2.42 to 2.62 Å, 4 Zn (2 at 2.48 and 2 at 2.57 Å) and 2 Sr at 3.34 Å", "Ni3": "6 Ni at 2.38 to 2.53 Å, 4 Zn (1 at 2.43, 1 at 2.46 and 2 at 2.49 Å) and 2 Sr at 3.35 Å", "Zn": "9 Ni at 2.43 to 2.57 Å, 1 Zn at 2.78 Å and 2 Sr at 3.28 Å"}, "lowest_mixture_of_other_formulas": [{"formula": "NiZn", "space_group": "P4/mmm", "share_of_atoms": 0.429, "formation_energy_eV_per_atom": -0.254, "structure_is_from": "the Materials Project"}, {"formula": "SrNi2Zn", "space_group": "R-3m", "share_of_atoms": 0.286, "formation_energy_eV_per_atom": -0.17, "structure_is_from": "OQMD"}, {"formula": "Ni", "share_of_atoms": 0.286}], "energy_above_that_mixture_meV_per_atom": -9}, "notes_on_the_results": {"notes": ["The relaxed crystal is itself among the listed phases, one from Alexandria.", "The magnetic order is undecided, since the lowest states are too close to rank with confidence. DFT often gives a metal weak moments that the real one lacks, so this one's may not be real."]}, "run_times": {"relaxation_and_ground_state": ["The learned potential PET-OMat, first guess at the structure, which DFT may not use (28 atoms): 11 s on 4 vCPUs (Intel Xeon).", "r²SCAN single point, 2 runs (28 atoms): 51 s (3×3×3 k-mesh, spin-polarised) and 69 s (5×5×5 k-mesh, light settings) on 4 vCPUs (Intel Xeon).", "r²SCAN single point, 77 runs (spin-polarised): from 19 s to 4.2 min (both of those: 28 atoms, 5×5×5 k-mesh, light settings) on 16 vCPUs (Intel Xeon), summing to 2.0 h.", "r²SCAN relaxation, 3 runs (spin-polarised): from 31 s (28 atoms, 5×5×5 k-mesh, 5 steps) to 3.5 min (56 atoms, 108 k-points, 4 steps) on 16 vCPUs, summing to 7.0 min.", "r²SCAN single point with band energies (28 atoms, 6×6×6 k-mesh, bands at 59 k-points, spin-polarised): 1.7 min on 16 vCPUs (Intel Xeon).", "Together these used 34 vCPU-hours."]}}